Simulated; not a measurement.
{"material": "NiAl(110) on GeO₂(0001) (quartz structure)", "family": "metal films on ceramics with which they would react", "design": {"metal": "NiAl(110)", "substrate": "GeO2(0001)"}, "interface": "NiAl(110) on GeO₂(0001) (quartz structure)", "metal_structure": "caesium chloride", "model": "A clean film on a clean face, at 0 K. It is strained to a common cell with at least six of its atoms to a layer, and never to a smaller one or a multiple of that, even where the two lattices match, so it usually meets the face at many different sites. The work of adhesion is the work to part them, or twice the metal's surface energy if that is less. The contact angle follows from it by the Young–Dupré equation.", "method": "r²SCAN+rVV10 with PAW at 450 eV, in the DFT code. The learned potential PET-MAD searched for the face's reconstruction and the film's placing, and DFT relaxed the lowest that it found, with the ceramic's lower half held and the film's outer layers rigid. There is no dipole correction. Each material's crystal and surface energy, and an insulator's band edges, were calculated once beforehand, and aren't among this design's timed runs.", "check_against_measurements": {"summary": "This method failed its check. On 45 pairs that would react, changes in the work of adhesion were 1.3 J/m² from those of liquid drops, mostly read at second hand, where 0.45 was allowed and predicting none gives 0.94. Under half of the large changes had the right sign. The drops' works were divided by 0.78, for temperature. A real drop lies on the products of its reaction, while this film lies on the unreacted crystal. The angle was not scored, and the height and any barrier are unchecked.", "properties": {}}, "warnings": ["A barrier below about 1 eV may be no barrier at all, since r²SCAN's Fermi level stops near its own conduction edge, which lies up to 0.8 eV below HSE06's.", "The film is perfectly ordered, and none of its elements is let gather at a face. Its contact angle is only formal."], "work_of_adhesion_J_per_m2": 0.3, "work_to_part_J_per_m2": 0.3, "work_to_part_before_sides_relax_J_per_m2": 0.31, "work_to_part_by_PET_MAD_J_per_m2": 0.04, "given_back_as_sides_relax_J_per_m2": {"film": 0.0, "ceramic": 0.01}, "contact_angle_degrees": 148, "metal_surface_energy_J_per_m2": 2.0, "ceramic_surface_energy_mean_of_both_faces_J_per_m2": 1.03, "in_the_top_angstrom_of_a_cell_of_the_bare_face": "3 O and 2 Ge", "area_angstrom2": 105.0, "film_principal_strains": [0.0664, -0.0526], "angle_as_laid_between_film_shortest_in_plane_bond_and_face_shortest_repeat_degrees": 0.0, "k_mesh": [5, 1, 1], "electron_barrier_with_HSE06_edges_eV": 0.5, "ceramic_HSE06_gap_on_its_mesh_eV": 5.49, "barrier_range_over_the_middle_atoms_eV": 0.16, "barrier_definition": "The bulk's HSE06 conduction edge, lined up on the electrostatic potential at the slab's middle atoms, less the slab's r²SCAN+rVV10 Fermi level. The range is the span of those atoms' line-ups. That span is between single sites of a thin, relaxed slab, and isn't the mean's error. In 173 test designs the innermost atoms alone moved the mean by at most about 0.25 eV.", "bulk_HSE06_and_r2SCAN_edges_seconds_on_16_CPUs": 22, "crystals": ["NiAl is indexed in Pm-3m, with a = 2.857 Å, as DFT relaxed it. It started from the Crystallography Open Database's entry 9008802, which PET-MAD relaxed first."], "structure_relaxed_by_PET_MAD": {"cell_angstrom": [[-2.462, 4.264, 0.0], [-17.233, -12.792, 0.0], [0.0, 0.0, 34.559]], "elements": ["O", "O", "O", "O", "O", "Ge", "Ge", "Ge", "Ge", "Ge", "O", "O", "O", "O", "O", "O", "O", "O", "O", "O", "Ge", "Ge", "Ge", "Ge", "Ge", "O", "O", "O", "O", "O", "O", "O", "O", "O", "O", "Ge", "Ge", "Ge", "Ge", "Ge", "O", "O", "O", "O", "O", "O", "O", "O", "O", "O", "Ge", "Ge", "Ge", "Ge", "Ge", "O", "O", "O", "O", "O", "O", "O", "O", "O", "O", "Ge", "Ge", "Ge", "Ge", "Ge", "O", "O", "O", "O", "O", "O", "O", "O", "O", "O", "Ge", "Ge", "Ge", "Ge", "Ge", "O", "O", "O", "O", "O", "O", "O", "O", "O", "O", "Ge", "Ge", "Ge", "Ge", "Ge", "O", "O", "O", "O", "O", "O", "O", "O", "O", "O", "Ge", "Ge", "Ge", "Ge", "Ge", "O", "O", "O", "O", "O", "O", "O", "O", "O", "O", "Ge", "Ge", "Ge", "Ge", "Ge", "O", "O", "O", "O", "O", "Al", "Al", "Al", "Al", "Al", "Al", "Al", "Al", "Al", "Ni", "Ni", "Ni", "Ni", "Ni", "Ni", "Ni", "Ni", "Ni", "Al", "Al", "Al", "Al", "Al", "Al", "Al", "Al", "Al", "Ni", "Ni", "Ni", "Ni", "Ni", "Ni", "Ni", "Ni", "Ni", "Al", "Al", "Al", "Al", "Al", "Al", "Al", "Al", "Al", "Ni", "Ni", "Ni", "Ni", "Ni", "Ni", "Ni", "Ni", "Ni", "Al", "Al", "Al", "Al", "Al", "Al", "Al", "Al", "Al", "Ni", "Ni", "Ni", "Ni", "Ni", "Ni", "Ni", "Ni", "Ni"], "positions_angstrom": [[-16.736, -10.548, 5.597], [-9.351, -6.284, 5.597], [-14.274, -6.284, 5.597], [-4.427, 2.244, 5.597], [-6.889, -2.02, 5.597], [-15.956, -9.1, 6.151], [-8.571, -4.836, 6.151], [-13.495, -4.836, 6.151], [-1.185, -0.572, 6.151], [-6.109, -0.572, 6.151], [-19.226, -9.093, 5.665], [-11.84, -4.829, 5.665], [-14.302, -9.093, 5.665], [-4.454, -0.565, 5.665], [-6.916, -4.829, 5.665], [-16.806, -7.739, 5.5], [-9.421, -3.475, 5.5], [-11.883, -7.739, 5.5], [-2.035, 0.789, 5.5], [-6.959, 0.789, 5.5], [-18.388, -7.676, 6.218], [-11.003, -3.412, 6.218], [-13.464, -7.676, 6.218], [-3.617, 0.853, 6.218], [-6.079, -3.412, 6.218], [-15.974, -9.071, 7.902], [-8.588, -4.806, 7.902], [-13.512, -4.806, 7.902], [-1.203, -0.542, 7.902], [-6.127, -0.542, 7.902], [-18.329, -7.591, 7.98], [-10.943, -3.327, 7.98], [-13.405, -7.591, 7.98], [-3.558, 0.937, 7.98], [-6.02, -3.327, 7.98], [-17.338, -8.69, 8.916], [-9.952, -4.426, 8.916], [-12.414, -8.69, 8.916], [-2.567, -0.162, 8.916], [-7.49, -0.162, 8.916], [-18.383, -10.022, 9.336], [-10.998, -5.758, 9.336], [-15.921, -5.758, 9.336], [-3.612, -1.494, 9.336], [-8.536, -1.494, 9.336], [-16.645, -8.183, 10.434], [-9.259, -3.919, 10.434], [-11.721, -8.183, 10.434], [-1.874, 0.345, 10.434], [-6.797, 0.345, 10.434], [-15.878, -6.671, 10.822], [-8.492, -2.407, 10.822], [-10.954, -6.671, 10.822], [-1.106, 1.858, 10.822], [-3.568, -2.407, 10.822], [-16.679, -11.151, 11.302], [-9.293, -6.887, 11.302], [-14.217, -6.887, 11.302], [-4.37, 1.641, 11.302], [-6.831, -2.623, 11.302], [-14.217, -10.2, 12.193], [-9.293, -1.672, 12.193], [-11.755, -5.936, 12.193], [-1.908, 2.592, 12.193], [-4.37, -1.672, 12.193], [-15.872, -10.434, 12.684], [-8.486, -6.17, 12.684], [-13.41, -6.17, 12.684], [-3.562, 2.358, 12.684], [-6.024, -1.906, 12.684], [-16.435, -8.873, 13.226], [-9.08, -4.625, 13.234], [-13.921, -4.601, 13.264], [-1.676, -0.361, 13.257], [-6.514, -0.333, 13.288], [-16.071, -11.478, 14.088], [-11.142, -2.948, 14.096], [-13.604, -7.234, 14.074], [-3.765, 1.3, 14.084], [-6.2, -2.962, 14.083], [-17.517, -8.547, 14.546], [-10.148, -4.295, 14.566], [-12.565, -8.533, 14.566], [-2.752, -0.022, 14.579], [-7.603, 0.029, 14.6], [-18.472, -9.949, 14.962], [-11.095, -5.685, 15.048], [-13.472, -9.982, 14.932], [-3.679, -1.422, 15.082], [-8.523, -1.415, 14.959], [-16.723, -8.146, 16.059], [-9.321, -3.878, 16.058], [-11.858, -8.107, 16.122], [-1.961, 0.407, 16.087], [-6.918, 0.475, 16.17], [-16.064, -6.58, 16.422], [-8.672, -2.311, 16.421], [-11.212, -6.546, 16.545], [-1.346, 1.987, 16.458], [-3.831, -2.221, 16.611], [-17.146, -11.06, 17.441], [-9.782, -6.9, 17.519], [-14.623, -6.871, 17.396], [-4.926, 1.743, 17.692], [-7.226, -2.625, 17.382], [-14.638, -9.87, 17.44], [-9.701, -1.362, 17.473], [-12.174, -5.571, 17.649], [-2.416, 2.915, 17.492], [-4.791, -1.173, 17.66], [-17.234, -11.196, 19.18], [-9.782, -7.045, 19.255], [-14.73, -6.998, 19.133], [-4.944, 1.582, 19.429], [-7.315, -2.794, 19.112], [-18.104, -9.877, 19.92], [-10.63, -5.751, 20.064], [-15.593, -5.669, 19.86], [-3.389, -1.413, 20.249], [-8.158, -1.469, 19.88], [-0.83, 0.151, 19.694], [-12.993, -4.2, 19.947], [-15.548, -8.437, 19.668], [-5.715, 0.122, 19.979], [-8.121, -4.221, 19.694], [-2.462, 2.973, 19.218], [-12.226, -5.65, 19.386], [-14.723, -9.874, 19.168], [-4.92, -1.292, 19.387], [-9.759, -1.396, 19.203], [-3.303, 1.633, 19.972], [-13.171, -7.014, 19.905], [-15.625, -11.219, 19.816], [-5.729, -2.769, 19.808], [-10.612, -2.775, 19.827], [-7.122, 0.112, 22.957], [-5.993, 2.955, 22.827], [-10.673, 1.577, 22.987], [-12.877, -4.129, 22.951], [-11.773, -1.239, 22.983], [-16.397, -2.718, 22.973], [-18.589, -8.38, 22.983], [-17.532, -5.566, 23.011], [-22.187, -6.982, 22.944], [-8.325, 2.26, 23.192], [-4.797, 0.8, 23.202], [-9.453, -0.562, 23.202], [-14.085, -1.984, 23.207], [-10.555, -3.378, 23.19], [-15.202, -4.877, 23.199], [-19.866, -6.278, 23.193], [-16.258, -7.673, 23.207], [-20.913, -9.084, 23.201], [-8.893, 0.847, 25.054], [-7.798, 3.669, 25.054], [-9.996, -1.985, 25.057], [-14.642, -3.429, 25.046], [-13.551, -0.554, 25.05], [-15.734, -6.267, 25.065], [-20.391, -7.677, 25.06], [-19.296, -4.844, 25.051], [-21.484, -10.53, 25.037], [-6.563, 1.545, 25.073], [-22.712, -8.406, 25.07], [-7.665, -1.287, 25.089], [-12.327, -2.695, 25.079], [-11.226, 0.149, 25.093], [-13.407, -5.556, 25.083], [-18.062, -6.976, 25.096], [-16.965, -4.135, 25.091], [-19.161, -9.815, 25.081], [-7.12, 0.134, 27.039], [-6.026, 2.977, 27.039], [-10.676, 1.555, 27.039], [-12.864, -4.13, 27.039], [-11.77, -1.288, 27.039], [-16.421, -2.709, 27.039], [-18.609, -8.394, 27.039], [-17.515, -5.552, 27.039], [-22.165, -6.973, 27.039], [-8.351, 2.266, 27.039], [-4.795, 0.845, 27.039], [-9.445, -0.577, 27.039], [-14.096, -1.998, 27.039], [-10.54, -3.42, 27.039], [-15.19, -4.841, 27.039], [-19.84, -6.262, 27.039], [-16.284, -7.684, 27.039], [-20.934, -9.105, 27.039], [-8.898, 0.845, 29.059], [-7.804, 3.687, 29.059], [-9.992, -1.998, 29.059], [-14.643, -3.42, 29.059], [-13.548, -0.577, 29.059], [-15.737, -6.262, 29.059], [-20.387, -7.684, 29.059], [-19.293, -4.841, 29.059], [-21.481, -10.526, 29.059], [-6.573, 1.555, 29.059], [-22.712, -8.394, 29.059], [-7.667, -1.288, 29.059], [-12.317, -2.709, 29.059], [-11.223, 0.134, 29.059], [-13.412, -5.552, 29.059], [-18.062, -6.973, 29.059], [-16.968, -4.13, 29.059], [-19.156, -9.816, 29.059]]}, "structure_relaxed_by_DFT": {"cell_angstrom": [[-2.462, 4.264, 0.0], [-17.233, -12.792, 0.0], [0.0, 0.0, 34.559]], "elements": ["O", "O", "O", "O", "O", "Ge", "Ge", "Ge", "Ge", "Ge", "O", "O", "O", "O", "O", "O", "O", "O", "O", "O", "Ge", "Ge", "Ge", "Ge", "Ge", "O", "O", "O", "O", "O", "O", "O", "O", "O", "O", "Ge", "Ge", "Ge", "Ge", "Ge", "O", "O", "O", "O", "O", "O", "O", "O", "O", "O", "Ge", "Ge", "Ge", "Ge", "Ge", "O", "O", "O", "O", "O", "O", "O", "O", "O", "O", "Ge", "Ge", "Ge", "Ge", "Ge", "O", "O", "O", "O", "O", "O", "O", "O", "O", "O", "Ge", "Ge", "Ge", "Ge", "Ge", "O", "O", "O", "O", "O", "O", "O", "O", "O", "O", "Ge", "Ge", "Ge", "Ge", "Ge", "O", "O", "O", "O", "O", "O", "O", "O", "O", "O", "Ge", "Ge", "Ge", "Ge", "Ge", "O", "O", "O", "O", "O", "O", "O", "O", "O", "O", "Ge", "Ge", "Ge", "Ge", "Ge", "O", "O", "O", "O", "O", "Al", "Al", "Al", "Al", "Al", "Al", "Al", "Al", "Al", "Ni", "Ni", "Ni", "Ni", "Ni", "Ni", "Ni", "Ni", "Ni", "Al", "Al", "Al", "Al", "Al", "Al", "Al", "Al", "Al", "Ni", "Ni", "Ni", "Ni", "Ni", "Ni", "Ni", "Ni", "Ni", "Al", "Al", "Al", "Al", "Al", "Al", "Al", "Al", "Al", "Ni", "Ni", "Ni", "Ni", "Ni", "Ni", "Ni", "Ni", "Ni", "Al", "Al", "Al", "Al", "Al", "Al", "Al", "Al", "Al", "Ni", "Ni", "Ni", "Ni", "Ni", "Ni", "Ni", "Ni", "Ni"], "positions_angstrom": [[-16.736, -10.548, 5.597], [-9.351, -6.284, 5.597], [-14.274, -6.284, 5.597], [-4.427, 2.244, 5.597], [-6.889, -2.02, 5.597], [-15.956, -9.1, 6.151], [-8.571, -4.836, 6.151], [-13.495, -4.836, 6.151], [-1.185, -0.572, 6.151], [-6.109, -0.572, 6.151], [-19.226, -9.093, 5.665], [-11.84, -4.829, 5.665], [-14.302, -9.093, 5.665], [-4.454, -0.565, 5.665], [-6.916, -4.829, 5.665], [-16.806, -7.739, 5.5], [-9.421, -3.475, 5.5], [-11.883, -7.739, 5.5], [-2.035, 0.789, 5.5], [-6.959, 0.789, 5.5], [-18.388, -7.676, 6.218], [-11.003, -3.412, 6.218], [-13.464, -7.676, 6.218], [-3.617, 0.853, 6.218], [-6.079, -3.412, 6.218], [-15.974, -9.071, 7.902], [-8.588, -4.806, 7.902], [-13.512, -4.806, 7.902], [-1.203, -0.542, 7.902], [-6.127, -0.542, 7.902], [-18.329, -7.591, 7.98], [-10.943, -3.327, 7.98], [-13.405, -7.591, 7.98], [-3.558, 0.937, 7.98], [-6.02, -3.327, 7.98], [-17.338, -8.69, 8.916], [-9.952, -4.426, 8.916], [-12.414, -8.69, 8.916], [-2.567, -0.162, 8.916], [-7.49, -0.162, 8.916], [-18.383, -10.022, 9.336], [-10.998, -5.758, 9.336], [-15.921, -5.758, 9.336], [-3.612, -1.494, 9.336], [-8.536, -1.494, 9.336], [-16.645, -8.183, 10.434], [-9.259, -3.919, 10.434], [-11.721, -8.183, 10.434], [-1.874, 0.345, 10.434], [-6.797, 0.345, 10.434], [-15.878, -6.671, 10.822], [-8.492, -2.407, 10.822], [-10.954, -6.671, 10.822], [-1.106, 1.858, 10.822], [-3.568, -2.407, 10.822], [-16.679, -11.151, 11.302], [-9.293, -6.887, 11.302], [-14.217, -6.887, 11.302], [-4.37, 1.641, 11.302], [-6.831, -2.623, 11.302], [-14.217, -10.2, 12.193], [-9.293, -1.672, 12.193], [-11.755, -5.936, 12.193], [-1.908, 2.592, 12.193], [-4.37, -1.672, 12.193], [-15.872, -10.434, 12.684], [-8.486, -6.17, 12.684], [-13.41, -6.17, 12.684], [-3.562, 2.358, 12.684], [-6.024, -1.906, 12.684], [-16.438, -8.874, 13.212], [-9.062, -4.619, 13.228], [-13.953, -4.606, 13.229], [-1.67, -0.353, 13.231], [-6.563, -0.345, 13.248], [-16.088, -11.504, 14.054], [-11.166, -2.977, 14.055], [-13.624, -7.248, 14.048], [-3.782, 1.28, 14.049], [-6.236, -2.986, 14.047], [-17.531, -8.565, 14.541], [-10.156, -4.303, 14.559], [-12.596, -8.558, 14.55], [-2.764, -0.035, 14.56], [-7.662, -0.017, 14.573], [-18.459, -9.99, 14.916], [-11.092, -5.718, 14.964], [-13.51, -9.998, 14.9], [-3.685, -1.458, 14.97], [-8.582, -1.454, 14.933], [-16.732, -8.148, 16.032], [-9.359, -3.874, 16.048], [-11.84, -8.132, 16.063], [-1.984, 0.404, 16.054], [-6.924, 0.432, 16.09], [-16.082, -6.577, 16.42], [-8.7, -2.309, 16.445], [-11.19, -6.567, 16.484], [-1.342, 1.977, 16.447], [-3.821, -2.261, 16.513], [-17.132, -11.1, 17.39], [-9.73, -6.91, 17.393], [-14.625, -6.871, 17.345], [-4.862, 1.693, 17.489], [-7.244, -2.641, 17.36], [-14.655, -9.858, 17.412], [-9.7, -1.326, 17.475], [-12.17, -5.591, 17.54], [-2.382, 2.968, 17.431], [-4.812, -1.228, 17.51], [-17.201, -11.185, 19.152], [-9.751, -7.022, 19.148], [-14.706, -6.956, 19.103], [-4.897, 1.585, 19.248], [-7.288, -2.763, 19.115], [-18.055, -9.833, 19.837], [-10.579, -5.689, 19.907], [-15.554, -5.603, 19.794], [-3.286, -1.341, 19.978], [-8.122, -1.424, 19.86], [-0.802, 0.165, 19.65], [-13.02, -4.174, 19.764], [-15.549, -8.39, 19.611], [-5.703, 0.141, 19.784], [-8.105, -4.186, 19.692], [-2.427, 2.995, 19.176], [-12.199, -5.623, 19.296], [-14.705, -9.83, 19.156], [-4.873, -1.278, 19.262], [-9.736, -1.362, 19.226], [-3.26, 1.596, 19.799], [-13.122, -7.005, 19.801], [-15.584, -11.203, 19.762], [-5.674, -2.749, 19.727], [-10.591, -2.783, 19.742], [-7.12, 0.127, 22.997], [-6.007, 2.973, 22.992], [-10.673, 1.562, 23.027], [-12.874, -4.127, 23.025], [-11.778, -1.262, 23.02], [-16.405, -2.714, 23.027], [-18.594, -8.391, 23.022], [-17.525, -5.56, 23.044], [-22.174, -6.99, 23.013], [-8.336, 2.267, 23.242], [-4.799, 0.829, 23.255], [-9.45, -0.577, 23.251], [-14.092, -1.986, 23.259], [-10.548, -3.393, 23.246], [-15.196, -4.861, 23.252], [-19.851, -6.277, 23.252], [-16.267, -7.675, 23.251], [-20.917, -9.104, 23.249], [-8.895, 0.846, 25.084], [-7.802, 3.679, 25.088], [-9.996, -1.992, 25.09], [-14.643, -3.424, 25.085], [-13.55, -0.563, 25.087], [-15.734, -6.266, 25.094], [-20.386, -7.687, 25.092], [-19.293, -4.842, 25.085], [-21.48, -10.527, 25.083], [-6.57, 1.548, 25.133], [-22.71, -8.396, 25.136], [-7.666, -1.287, 25.132], [-12.323, -2.7, 25.136], [-11.225, 0.142, 25.136], [-13.41, -5.553, 25.139], [-18.061, -6.976, 25.139], [-16.966, -4.133, 25.139], [-19.154, -9.82, 25.135], [-7.12, 0.134, 27.065], [-6.026, 2.976, 27.065], [-10.676, 1.555, 27.065], [-12.865, -4.13, 27.065], [-11.771, -1.288, 27.065], [-16.421, -2.709, 27.065], [-18.609, -8.394, 27.065], [-17.515, -5.552, 27.065], [-22.165, -6.973, 27.065], [-8.351, 2.266, 27.065], [-4.795, 0.844, 27.065], [-9.446, -0.577, 27.065], [-14.096, -1.998, 27.065], [-10.54, -3.42, 27.065], [-15.19, -4.841, 27.065], [-19.84, -6.262, 27.065], [-16.284, -7.684, 27.065], [-20.934, -9.105, 27.065], [-8.898, 0.844, 29.086], [-7.804, 3.687, 29.086], [-9.993, -1.998, 29.086], [-14.643, -3.42, 29.086], [-13.549, -0.577, 29.086], [-15.737, -6.262, 29.086], [-20.387, -7.684, 29.086], [-19.293, -4.841, 29.086], [-21.481, -10.527, 29.086], [-6.573, 1.555, 29.086], [-22.712, -8.394, 29.086], [-7.667, -1.288, 29.086], [-12.318, -2.709, 29.086], [-11.224, 0.134, 29.086], [-13.412, -5.552, 29.086], [-18.062, -6.973, 29.086], [-16.968, -4.13, 29.086], [-19.156, -9.816, 29.086]]}, "notes_on_the_results": {"warnings": ["By PET-MAD's energies of known phases, these two would react, by 0.77 eV an atom. This is their contact before any new phase has grown."]}, "run_times": ["search of a film's placings with PET-MAD (207 atoms): 120 s on 16 vCPUs (AMD EPYC).", "r²SCAN+rVV10 relaxation of a slab, 5 runs (72 to 207 atoms): 113 to 575 s each on 16 vCPUs (Intel Xeon).", "r²SCAN+rVV10 levels of a slab (207 atoms): 213 s on 16 vCPUs (Intel Xeon)."]}